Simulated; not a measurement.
{"formula": "HgZnP2O7", "space_group": "C2", "property": "Bader charges", "method": {"name": "r²SCAN, with Bader's analysis of the density", "program": "our DFT code", "known_error": "In our tests on over 100 crystals, our DFT code's and VASP's mean charges of an element differed by 0.01 e in the median, and by about 0.3 e at most, in perchlorates, where our DFT code's match a calculation with all the electrons."}, "notes": ["Sites are numbered by element in the order of the structure's list, and are given only where an element's atoms differ by 0.05 e or more.", "A Bader charge is not an oxidation state: in a salt it's usually smaller, and in an alloy it also counts how the atoms share the space.", "Our own script averages the atoms' charges, and gives any maximum of the density on a bond between two like atoms of a non-metal or metalloid to those atoms.", "The values leave out spin–orbit coupling.", "The remaining notes are on the crystal's structure and ground state.", "The gap in r²SCAN is typically 20 to 30% too narrow, by our tests."], "values": {"mean_charges_e": {"Hg": 1.24, "Zn": 1.5, "P": 3.88, "O": -1.5}, "charges_of_unlike_sites_e": {"O1": -1.62, "O2": -1.48, "O3": -1.52, "O4": -1.45}, "mean_basin_volumes_Å3": {"Hg": 17.8, "Zn": 9.0, "P": 2.8, "O": 13.7}}, "structure": {"cell": {"a": 6.735, "b": 8.57, "c": 4.549, "beta": 101.66}, "sites": [["Hg", "2a", 0, 0, 0], ["Zn", "2a", 0, 0.3911, 0], ["P", "4c", 0.2092, 0.7115, 0.4143], ["O", "2b", 0, 0.7682, 0.5], ["O", "4c", 0.1366, 0.2073, 0.2908], ["O", "4c", 0.1805, 0.5567, 0.2529], ["O", "4c", 0.2439, 0.3465, 0.7832]], "relaxed_in": "r²SCAN", "starting_structure": "a calculated one from the Open Quantum Materials Database"}, "ground_state": {"method": "r²SCAN", "program": "our DFT code", "energy_above_hull_meV_per_atom": 10, "magnetic_order": "none"}, "run_times": {"this_property": ["Our DFT code, r²SCAN single point with Bader charges (11 atoms, 324 k-points): 47 s on 4 vCPUs (Intel Xeon)."]}}